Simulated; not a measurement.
{"formula": "MgZrAgSn", "space_group": "Pmmm", "property": "plasma frequency and Fermi velocity", "method": {"name": "r²SCAN", "program": "The DFT code and BoltzTraP2 26.3.1", "known_error": "In our tests on 28 metals, its plasma frequencies missed the measured ones by 13% in the median and were mostly too high, most of all in the magnets Fe and FeSn, at 1.7 and 2.6 times the measured."}, "notes": ["BoltzTraP2 interpolated the bands from 396 irreducible k-points. The sums over the Fermi surface are at 300 K, without spin–orbit coupling. The plasma frequency is Drude's, unscreened. All electrons are taken to have one mean free path λ, which isn't calculated. Correlations that make electrons heavier are left out."], "structure": {"cell": {"a": 4.152, "b": 4.238, "c": 4.649}, "sites": [["Mg", "1a", 0, 0, 0], ["Zr", "1g", 0, 0.5, 0.5], ["Ag", "1f", 0.5, 0.5, 0], ["Sn", "1d", 0.5, 0, 0.5]], "relaxed_in": "r²SCAN", "starting_structure": "a calculated one from the Alexandria database"}, "values": {"plasma_frequency_eV": 4.36, "rms_fermi_velocity_1e5_m_per_s": 6.3, "resistivity_times_mean_free_path_1e-16_ohm_m2": 17.2, "lowest_plasma_frequency_eV": 3.27, "highest_plasma_frequency_eV": 5.04, "resistivity_times_mean_free_path_along_best_axis_1e-16_ohm_m2": 12.9, "resistivity_times_mean_free_path_along_worst_axis_1e-16_ohm_m2": 31.8}, "ground_state": {"method": "r²SCAN", "program": "dft", "energy_above_hull_meV_per_atom": 88, "magnetic_order": "none"}, "notes_on_the_results": {"notes": ["The plasma frequency is 5.04 eV along a, 4.58 along b and 3.27 along c, with a root mean square of 4.36. On their own k-mesh, these sums have 0.38 states per eV and atom at the Fermi level.", "The resistivity times λ is 12.9 × 10⁻¹⁶ Ω m² along a, 15.2 along b and 31.8 along c, with a harmonic mean of 17.2."]}, "run_times": {"this_property": ["r²SCAN single point with band energies, 3 runs (4 atoms, 560 k-points): from 17 s (bands at 396 k-points) to 34 s (bands at 160 k-points) on 4 vCPUs, summing to 70 s.", "BoltzTraP2, band interpolation and Boltzmann transport, 2 runs (4 atoms, 4 bands): 6 s (160 irreducible k-points) and 8 s (396 irreducible k-points) on 4 vCPUs (AMD EPYC).", "Together these used 5.6 vCPU-minutes."]}}